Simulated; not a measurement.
{"formula": "CrP2S6", "space_group": "R3", "property": "magnetic moments under pressure", "method": {"name": "r²SCAN+rVV10, from cells of slightly less and more volume with the shape and atoms relaxed, at 0 K", "program": "dft", "known_error": "In our tests of r²SCAN on three strongly magnetic metals, the net moment's fall with pressure was within 12% of the measured one in two of them, but three times too small in YFe₂, and in 29 crystals whose d ln m/d ln V was 1 or more, another meta-GGA found no magnetic order in half, and typically differed by a factor of two in the rest."}, "notes": ["Its molecules, chains or layers are only weakly bound to one another, so the modulus, and any slope per GPa, is rough.", "The remaining notes are on the crystal's structure and ground state.", "Without a U, r²SCAN+rVV10 can turn an insulating sulfide or selenide with moments into a metal, as r²SCAN did GaV₄S₈ in our tests, though most such metals had no gap in HSE06 either.", "r²SCAN+rVV10 can give a metal moments that are too large, or that the real one lacks, and can choose the wrong order."], "values": {"log_moment_slope_with_log_volume": 0.12, "hydrostatic_bulk_modulus_GPa": 21.5}, "structure": {"cell": {"a": 5.848, "c": 18.893}, "sites": [["Cr", "3a", 0, 0, 0], ["P", "3a", 0, 0, 0.2754], ["P", "3a", 0, 0, 0.3909], ["S", "9b", 0.0146, 0.3576, 0.7499], ["S", "9b", 0.0154, 0.6569, 0.5834]], "relaxed_in": "r²SCAN+rVV10", "starting_structure": "a calculated one from the Alexandria database"}, "ground_state": {"method": "r²SCAN+rVV10", "program": "dft", "energy_above_hull_meV_per_atom": 79, "magnetic_order": "ferromagnetic"}, "notes_on_the_results": {"notes": ["With 2% less and more volume (steps of 0.02 in ln V), and the shape and atoms relaxed, in the same magnetic order, the pressure changes by +0.47 and −0.39 GPa, which is a bulk modulus of 21.5 GPa. Each 1% of volume changes a by 0.14% and c by 0.73%.", "The integral of the spin density's size, which is 0.44 μB per atom, changes by −0.32% when squeezed and by +0.17% when stretched, so d ln m/d ln V is 0.12. The net moment doesn't change."]}, "run_times": {"this_property": ["r²SCAN+rVV10 relaxation in a fixed cell, 11 runs (9 atoms, 567 k-points, spin-polarised): from 66 s to 2.1 min (both of those: 3 steps) on 16 vCPUs, summing to 17 min."]}}